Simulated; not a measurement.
{"formula": "Ca2LaNbO6", "space_group": "R3", "property": "point defect", "of": {"defect": "Eu on Ca's site", "site": ["Ca", "3a", 0, 0, 0]}, "method": {"name": "HSE06 supercell at one k-point, with the atoms held where r²SCAN left them after a search in PBEsol, and corrected for its size", "program": "VASP 6.6.1, with our DFT code for the band gap and the permittivities, and pydefect 0.10.1 for the correction", "known_error": "Levels of a 4f shell weren't checked against measurement, but in r²SCAN Eu's lay 1.1 and 2.9 eV nearer the valence band, in two crystals, than an empirical model of spectra puts them."}, "notes": ["Where Eu has a partly filled d or f shell, its levels are less sure, since its structures and spins come from semilocal functionals, and a hybrid too can misplace such a shell. Spin–orbit coupling is left out, though it is strong in the f shell of Eu.", "Each charge's spin was set by Hund's rule. Only the nearest neighbours are listed, so longer bonds may be left out.", "In such a compound of Nb, HSE06's gap may be too wide as well as too narrow, and the levels' depths err with it.", "The remaining notes are on the crystal's structure and ground state.", "The crystal lies 60 meV per atom above another structure of this formula, one built by analogy with a form of Ca₂NdNbO₆, in space group Pc.", "In a wide-gap oxide of Ti, V, Nb, Ta, Mo or W, the gap in r²SCAN is typically 0 to 15% below the measured edge of absorption, by our tests."], "structure": {"cell": {"a": 5.771, "c": 14.967}, "sites": [["Ca", "3a", 0, 0, 0], ["Ca", "3a", 0, 0, 0.4956], ["La", "3a", 0, 0, 0.2241], ["Nb", "3a", 0, 0, 0.71], ["O", "9b", 0.0163, 0.3926, 0.4383], ["O", "9b", 0.066, 0.6712, 0.2839]], "relaxed_in": "r²SCAN", "starting_structure": "a calculated one from the Alexandria database"}, "values": {"host_band_gap_eV": 5.32, "stable_charges": [1, 0], "transition_levels": [{"charges": "+1/0", "above_valence_band_eV": 3.63, "below_conduction_band_eV": 1.7}]}, "ground_state": {"method": "r²SCAN", "program": "our DFT code", "energy_above_hull_meV_per_atom": 60, "magnetic_order": "none"}, "notes_on_the_results": {"notes": ["Charges from +3 to −1 were calculated, in a supercell of 60 atoms whose images lie 10.1 Å apart. There, at one mean-value k-point, away from Γ, VASP relaxed 18 defect structures with PBEsol, and then, with r²SCAN, the best at each charge that the defect held. A relaxation stops, often at its first step in the second functional, once it is predicted to gain under 4 meV more in the first or 8 meV in the second, and that gain is counted. One that runs out of steps may have up to 50 meV left. The size correction (after Kumagai and Oba) uses a static permittivity of 21. Of two sites it is on the one that is lowest at a charge of +1, by 0.18 eV in PBEsol. Its other charges were started only there, and on another site its levels may differ.", "VASP then ran HSE06 on three of the defect's structures and on the perfect cell, with the atoms held. Those are the states that were stable in r²SCAN or might become so, with any other spin that lay lowest in PBEsol but that neither of the two could hold, and the hybrid hasn't tested any other charge. The valence-band top is the perfect cell's highest level, moved by r²SCAN's step from its k-point to the true top, and the gap of 5.3 eV is HSE06's by our DFT code.", "As the Fermi level rises through the gap, the defect's charge goes from +1 to 0. (+1/0) lies 3.63 eV above the valence-band top and 1.70 eV below the conduction-band bottom. No negative state was found to be stable in the gap.", "Counting from the valence-band top, the study from r²SCAN's energies, in the same gap, has (+2/+1) at 0.66 eV; (+1/0) at 3.16 eV.", "At a charge of +1, with six unpaired electrons and 99% of the atoms' spin on one Eu, it has 6 O at 2.24 to 2.41 Å, where Ca had 6 O at 2.27 to 2.44 Å. At a charge of 0, with seven unpaired electrons and 98% of the atoms' spin on one Eu, it has 6 O at 2.33 to 2.52 Å, where Ca had 6 O at 2.27 to 2.44 Å."]}, "run_times": {"this_property": ["Our DFT code, r²SCAN single point (10 atoms, 4×4×4 k-mesh): 8 s on 4 vCPUs (AMD EPYC).", "Our DFT code, HSE06 single point with band energies (10 atoms, 50 k-points, bands at 6 k-points): 46 s on 16 vCPUs (AMD EPYC).", "Our DFT code, r²SCAN single point with band energies (10 atoms, 5×5×5 k-mesh, bands at 4 k-points): 9 s on 4 vCPUs (AMD EPYC).", "Our DFT code, r²SCAN DFPT Γ-point phonons, permittivity and Born charges with their ground state (10 atoms, 4×4×4 k-mesh, further k-points of its own for the field's response): 19 s on 16 vCPUs (AMD EPYC).", "pydefect, finite-size charge corrections, 21 runs: 2 to 3 s each on 4 vCPUs, summing to 45 s.", "Its runs, timed or not, include those on the perfect crystal, and the semilocal search for the defect's structures."]}}